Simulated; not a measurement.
{"film": "amorphous In–Ga oxide (In:Ga = 3:1)", "defect": "one added H", "method": "Plane-wave PAW DFT in VASP 6.6.1, with the potentials In_d, Ga_d_GW, Zn, O and H, at 450 eV, in a periodic amorphous cell of about 72 metal atoms, made self-consistent at the one k-point (¼, ¼, ¼). Each run begins with a rough one in PBEsol, which in a charged cell gives a BRMIX warning, as it starts from neutral atoms. Every run is a single point at a structure that r²SCAN relaxed in our DFT code, in a cell that a learned potential had quenched. A defect's structure is a minimum from a search about one site. It needn't be the lowest there, nor its charge the stable one. The cell has one defect for about 100 O, and a uniform background cancels any charge. Its O are matched to the perfect film's by the least movement, which also names any vacant site, and a distance from the defect is from the nearest of that site and its H. r²SCAN and LAK are meta-GGAs, and HSE06 is a screened hybrid. A quadrupole coupling, as NMR sees it, is C_Q = eQV_zz/h, where V_zz is the largest principal value in size of the electric field gradient at the nucleus, with the atoms at rest and no spin. η is that tensor's asymmetry, from 0 to 1, and near 1 the sign of C_Q means little. Q is 2.85783 for ²H, −25.58 for ¹⁷O, 772 for ¹¹⁵In, 107 for ⁷¹Ga and 122 for ⁶⁷Zn, in mb (Pyykkö, Mol. Phys. 116, 1328, 2018), the last good to 8%. The cores are frozen, so their polarisation is left out. The atoms described are any H, any hydroxyl's O, the nearest metal to any H on metal and, where electrons are trapped, the nearby metal or pair of metals whose spheres gain most s electrons in r²SCAN. Beside an H, those must also match the metals that hold the electrons in our DFT code. If that leaves no O or no metal, the most changed one is added, which is that within 4 Å whose 1s level the defect moves most, up or down. In, Ga and Zn count as bonded to O within 2.65, 2.35 and 2.5 Å, and to H within 2.45, 2.2 and 2.25, and H to O within 1.3.", "film's_making": "The film is modelled by 8 cubic, periodic and stoichiometric cells of 180 atoms, with no surface and no hydrogen of their own. A learned potential cooled each from a melt, at 10 K/ps from 1,900 to 700 K, at no pressure. r²SCAN relaxed the cells to zero pressure, though a cube keeps a shear stress of about 1 GPa, and aged them: it put a vacancy (neutral, and +2) or a proton at each O, or a hydride beside each metal atom, relaxed, undid that and relaxed again, and kept any form that was over 0.04 eV lower with no O–O or metal–metal bond. A wider search can still find lower ones. A sputtered or ALD film isn't made so, and its structure may differ.", "known_errors": "Against PySCF's r²SCAN with all electrons in 11 small molecules, the gradients at In, Ga and Zn were on average 10 to 12% too small with the usual potentials, and 2 to 4% with semicore ones, which free the next s and p shells. With either they were about 4% too small at O, and 3% too large at H. In four cells of amorphous InGaZnO₄, semicore potentials raised In's by 10%, Ga's by 9% and Zn's by 4%. No value here is corrected for that. In five defects' cells with the usual potentials, a cutoff of 600 eV or four k-points moved an element's in r²SCAN by under 1% on average. No larger cell was tried, and no second code has repeated a film.", "lab_check": "Against seven measured couplings of Zn, Ga and O in crystalline oxides and hydroxides, r²SCAN's median miss was 20%, which misses our bar of 15%, LAK's 20% and HSE06's 18%. r²SCAN's were 20 to 26% too small at three Ga, 43% at the one Zn, and up to 17% too large at three O. With semicore potentials, which we tried afterwards, its median miss was 18%. We found none at In or H, or in a film.", "series": "Quadrupole couplings: added H atoms in amorphous In–Ga oxide (In:Ga = 3:1)", "cell": {"name": "cell 3, site 130", "atoms_with_no_defect": "In54 Ga18 O108", "side_Å": 13.35, "film's_density_g/cm³": 6.51}, "charge": "+1", "hydrogen_is": "a hydroxyl", "atoms_within_4_Å_of_the_defect_or_described_below,_by_their_numbers_in_this_cell,_xyz_in_Å": "H 180: 0.00 0.00 0.00; O 150: 0.53 0.63 0.53; O 115: -1.46 -1.43 -0.59; Ga 62: 2.45 0.49 0.37; In 9: -0.50 1.14 2.44; O 148: 1.12 1.84 -1.94; O 120: 0.63 -1.16 -2.61; O 130: -2.39 0.70 1.57; Ga 65: -0.65 -2.87 0.18; O 135: 1.16 -2.88 0.03; Ga 55: 0.34 0.59 -3.09; In 36: 0.31 3.11 -0.57; O 100: 3.31 -0.76 -0.62; In 33: -3.22 -1.09 0.66; O 123: -0.82 3.13 1.28; O 116: 2.81 0.04 2.10; In 26: -1.40 -1.85 -2.75; O 165: -2.04 2.64 -1.37; In 31: 2.27 -2.27 -1.71; O 76: -1.54 0.29 -3.29; O 141: -1.35 -2.79 1.97; In 6: -2.75 2.54 0.58; O 149: 3.08 2.20 0.46; O 160: 0.30 -0.27 3.89", "nuclei": [{"nucleus": "²H of atom 180", "is": "a hydroxyl's H", "neighbours_(and_how_many_O_each_metal_has)": "nearest O at 0.980 and 2.12 Å; its O has Ga at 1.93 Å (4 O), In at 2.23 Å (6 O)", "C_Q_MHz": {"r²SCAN": 0.253, "LAK": 0.252, "HSE06": 0.253}, "η": {"r²SCAN": 0.05, "LAK": 0.05, "HSE06": 0.05}}, {"nucleus": "¹⁷O of atom 150", "is": "a hydroxyl's O", "neighbours_(and_how_many_O_each_metal_has)": "Ga at 1.93 Å (4 O), In at 2.23 Å (6 O); H at 0.980 Å", "from_the_defect_Å": 0.98, "in_the_perfect_film": "Ga at 1.85 Å (4 O), In at 2.11 Å (6 O), In at 2.20 Å (6 O)", "moved_from_there_Å": 0.42, "in_the_perfect_film_in_r²SCAN": {"C_Q_MHz": 4.83, "η": 0.58}, "C_Q_MHz": {"r²SCAN": 5.98, "LAK": -6.0, "HSE06": 6.11}, "η": {"r²SCAN": 0.95, "LAK": 0.95, "HSE06": 0.92}}, {"nucleus": "⁷¹Ga of atom 62", "is": "the most changed metal within 4 Å", "neighbours": "O at 1.81, 1.82, 1.83 and 1.93 Å; nearest metal Ga at 3.05 Å", "from_the_defect_Å": 2.53, "in_the_perfect_film": "O at 1.83, 1.84, 1.85 and 1.86 Å; nearest metal Ga at 3.08 Å", "moved_from_there_Å": 0.11, "in_the_perfect_film_in_r²SCAN": {"C_Q_MHz": -13.7, "η": 0.44}, "C_Q_MHz": {"r²SCAN": -14.0, "LAK": -14.3, "HSE06": -14.9}, "η": {"r²SCAN": 0.97, "LAK": 0.97, "HSE06": 0.94}}], "other_atoms_within_4_Å": {"columns": "the atom (and its neighbours), its distance from the defect in Å, C_Q in MHz in the perfect film in r²SCAN, the same here in r²SCAN, LAK and HSE06, and η here in r²SCAN", "rows": ["O 115 (In2Ga) 2.12 5.53 3.88 3.64 4.07 0.20", "In 9 (6 O) 2.74 182 -171 -170 -182 0.54", "O 148 (In2Ga) 2.90 4.93 4.93 4.59 5.18 0.56", "O 120 (In2Ga) 2.93 5.28 5.18 4.82 5.44 0.58", "O 130 (In3) 2.95 3.60 3.81 3.49 4.06 0.27", "Ga 65 (4 O) 2.95 21.0 20.1 20.3 20.9 0.39", "O 135 (In2Ga) 3.10 5.45 5.28 4.84 5.57 0.09", "Ga 55 (4 O) 3.17 -21.2 -18.6 -18.4 -19.4 0.27", "In 36 (5 O, was 6 O) 3.18 233 -198 -196 -209 0.55", "O 100 (In2Ga) 3.45 5.86 5.87 5.56 6.08 0.60", "In 33 (5 O) 3.46 310 302 299 318 0.69", "O 123 (In3Ga) 3.47 -2.16 -2.20 -2.16 -2.27 0.95", "O 116 (InGa2) 3.51 5.04 5.08 4.63 5.31 0.06", "In 26 (6 O) 3.60 -137 -167 -166 -177 0.50", "O 165 (In4) 3.60 2.83 2.84 2.61 3.02 0.32", "In 31 (6 O) 3.64 115 122 122 129 0.76", "O 76 (In3Ga) 3.65 -3.56 -3.59 -3.41 -3.69 0.06", "O 141 (In2Ga) 3.67 2.78 2.81 2.63 2.92 0.82", "In 6 (5 O) 3.79 -182 -163 -163 -172 0.42", "O 149 (InGa2) 3.82 6.07 6.13 5.78 6.31 0.17", "O 160 (In4) 3.91 3.02 2.91 2.70 3.08 0.75"]}, "run_times": ["r²SCAN ground state, with core levels and field gradients, in VASP, 2 runs (180 to 181 atoms): 660 to 918 s each on 16 vCPUs (AMD EPYC, Intel Xeon).", "LAK ground state, with core levels and field gradients, in VASP (181 atoms): 1,024 s on 16 vCPUs (AMD EPYC).", "HSE06 ground state, with core levels and field gradients, in VASP (181 atoms): 3,097 s on 16 vCPUs (AMD EPYC)."]}